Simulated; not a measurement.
{"formula": "YMgAg", "space_group": "P-62m", "property": "Bader charges", "method": {"name": "r²SCAN, with Bader's analysis of the density", "program": "our DFT code", "known_error": "In our tests on over 100 crystals, our DFT code's and VASP's mean charges of an element differed by 0.01 e in the median, and by about 0.3 e at most, in perchlorates, where our DFT code's match a calculation with all the electrons."}, "notes": ["Sites are numbered by element in the order of the structure's list, and are given only where an element's atoms differ by 0.05 e or more.", "A Bader charge is not an oxidation state: in a salt it's usually smaller, and in an alloy it also counts how the atoms share the space.", "Our own script averages the atoms' charges, and gives any maximum of the density on a bond between two like atoms of a non-metal or metalloid to those atoms.", "Electrons between the atoms, as in an electride, count as an atom's unless the density has a maximum there."], "values": {"mean_charges_e": {"Y": 1.55, "Mg": 1.22, "Ag": -2.77}, "charges_of_unlike_sites_e": {"Ag1": -3.06, "Ag2": -2.63}, "mean_basin_volumes_Å3": {"Y": 18.6, "Mg": 9.7, "Ag": 42.1}}, "structure": {"cell": {"a": 7.699, "c": 4.118}, "sites": [["Y", "3f", 0.413, 0, 0], ["Mg", "3g", 0.7552, 0, 0.5], ["Ag", "1a", 0, 0, 0], ["Ag", "2d", "1/3", "2/3", 0.5]], "relaxed_in": "r²SCAN", "starting_structure": "a measured one from the Crystallography Open Database"}, "ground_state": {"method": "r²SCAN", "program": "our DFT code", "energy_above_hull_meV_per_atom": 0, "magnetic_order": "none"}, "run_times": {"this_property": ["Our DFT code, r²SCAN single point with Bader charges (9 atoms, 588 k-points): 23 s on 4 vCPUs (AMD EPYC)."]}}